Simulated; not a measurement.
{"material": "amorphous W₆₈Ta₂₁Si₁₁", "nominal_atomic_percent": {"Si": 11.0, "Ta": 21.0, "W": 68.0}, "how_its_cells_were_made": "The learned potential PET-MAD-S 1.6 cooled 6 melts of about 100 atoms (starting temperature 3600 to 3900 K) at 39 to 130 K/ps, with its pressure corrected to DFT's, to 45% of their starting temperature, and then to 300 K in a few ps. VASP, in r²SCAN at one k-point, without spin, then relaxed each glass's atoms and volume at 0 K. So fast a quench leaves more disorder than a real glass has, and the composition may really crystallise or unmix.", "cell": "Number 3 of 6. One cell's values scatter about the glass's.", "atoms_in_the_cell": {"Si": 11, "Ta": 20, "W": 66}, "structure": {"method": "A learned potential's quench, relaxed in r²SCAN by VASP.", "cubic_cell_side_angstrom": 11.685, "positions_angstrom": {"Si": [[0.22, 8.76, 6.62], [9.73, 0.15, 7.59], [10.75, 6.55, 1.83], [1.37, 0.99, 0.36], [5.1, 2.27, 0.8], [1.53, 0.93, 4.48], [8.39, 5.55, 10.74], [6.91, 10.29, 5.62], [6.07, 8.22, 6.61], [4.24, 10.57, 1.6], [5.14, 5.04, 8.05]], "Ta": [[8.15, 7.96, 5.07], [6.07, 8.75, 1.29], [1.05, 7.91, 2.72], [3.36, 6.65, 9.49], [3.8, 0.56, 11.1], [9.35, 5.2, 5.86], [2.88, 10.43, 3.84], [7.11, 3.54, 6.68], [0.17, 10.31, 3.92], [3.13, 1.62, 6.33], [2.28, 8.18, 5.2], [6.04, 6.6, 10.69], [3.38, 1.14, 2.49], [1.22, 10.68, 10.2], [0.42, 3.24, 5.69], [3.9, 9.3, 10.97], [7.19, 1.69, 2.37], [10.88, 5.74, 11.12], [6.32, 5.94, 5.45], [11.02, 7.19, 4.8]], "W": [[10.9, 0.81, 5.41], [2.71, 4.2, 7.94], [10.87, 9.94, 8.61], [6.34, 11.38, 0.51], [1.56, 10.81, 6.47], [7.09, 3.94, 3.8], [0.04, 1.98, 2.65], [9.86, 7.68, 7.33], [1.74, 4.92, 10.64], [8.43, 7.19, 0.91], [4.83, 2.36, 8.54], [1.81, 10.29, 1.18], [3.56, 8.14, 2.13], [0.73, 1.28, 7.7], [1.72, 7.58, 11.66], [7.64, 10.14, 3.24], [11.03, 11.35, 0.86], [0.06, 3.79, 8.88], [2.48, 3.27, 3.83], [9.48, 2.9, 4.24], [9.6, 0.17, 3.03], [5.71, 0.68, 6.66], [7.76, 1.49, 8.3], [4.04, 5.99, 0.62], [9.9, 8.77, 2.8], [8.08, 0.89, 5.26], [6.71, 1.86, 10.76], [0.21, 7.61, 9.38], [10.98, 1.09, 9.97], [6.99, 4.05, 9.37], [6.97, 9.15, 10.39], [9.69, 5.34, 8.56], [9.33, 3.22, 10.3], [5.43, 11.34, 3.84], [9.07, 1.46, 0.47], [2.63, 3.15, 0.8], [8.74, 5.93, 3.32], [11.01, 8.7, 0.19], [9.7, 10.1, 5.62], [7.91, 9.71, 7.85], [7.39, 6.64, 8.04], [9.47, 4.14, 1.43], [9.16, 7.93, 9.98], [9.84, 2.67, 7.25], [4.25, 10.06, 6.32], [4.31, 4.14, 5.69], [3.87, 6.8, 6.71], [11.39, 4.57, 3.31], [0.9, 6.2, 7.37], [5.29, 8.52, 4.26], [1.8, 5.41, 1.88], [0.0, 3.13, 0.11], [1.67, 5.52, 5.03], [6.2, 6.45, 2.5], [8.68, 10.03, 0.73], [2.3, 8.8, 8.18], [2.03, 2.13, 9.79], [5.33, 2.1, 4.43], [8.67, 11.29, 10.09], [3.85, 6.09, 3.78], [6.87, 4.25, 0.71], [5.01, 8.74, 8.7], [4.41, 3.98, 10.58], [4.67, 3.96, 2.48], [3.42, 11.42, 8.52], [5.86, 11.36, 9.28]]}}, "density": {"method": "The volume that VASP's r²SCAN gave after the learned potential's quench.", "known_error": "Against 31 measured amorphous metals it was 3% high on average, and its root-mean-square error in a change was 9%.", "g_per_cm3": 16.7}, "resistivity": {"method": "Calculated by the Kubo–Greenwood formula, in r²SCAN without spin, by our plane-wave PAW DFT code, at 500 eV on a shifted 3×3×3 mesh. The formula's delta function is broadened to a half-width of 0.1 eV at 1/e of its height. The conductivity is averaged over the axes. The structure is VASP's relaxed one, with no thermal motion, so the temperature enters only by the Fermi function. Spin–orbit coupling, localisation beyond the cell, and a real sample's impurities, voids and surfaces are left out.", "known_error": "It narrowly missed our bar on 93 measured amorphous metals with under 40% of Mn, Fe and Co. It was about 10% low on average, and the root-mean-square error of the logarithm was 26% (32% among films), against 53% for one constant. By a split made afterwards, the 71 that are based on transition metals give 21% against 28%, with 83% of clearly different pairs in the right order, where our bar is 85%. All ten that measure over 300 µΩ cm came out at 0.4 to 0.7 of that. Only one of the 93 held nitrogen, and none was a boride or phosphide of an early transition metal.", "at_300_k_microohm_cm": 165.0, "at_other_broadenings_microohm_cm": {"0.05 eV": 174.0, "0.2 eV": 164.0, "0.4 eV": 155.0}, "notes_on_the_results": {"cautions": ["Among the checked alloys that were calculated at 100 to 200 µΩ cm, one constant did as well as this method (22%), so a small difference from another such alloy may not be real."]}}, "density_of_states": {"method": "Our sums over the same levels, in r²SCAN without spin, by our plane-wave PAW DFT code, each broadened by exp(−x²/s²) with s = 0.15 eV, and counting both spins.", "known_error": "It wasn't checked against measurements. A measured Sommerfeld coefficient is larger than the bare one, by the electrons' coupling to vibrations and spins.", "at_the_fermi_level_per_ev_and_atom": 0.6}, "run_times": ["r²SCAN ground state and Kubo–Greenwood sums in our DFT code (97 atoms): 274 s on 16 vCPUs (AMD EPYC)."]}